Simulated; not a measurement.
{"formula": "Ba2TiGe2O8", "space_group": "P4bm", "property": "the electronic and static permittivities, Born charges and optical vibrations at Γ", "method": {"name": "the dielectric response, starting from the crystal as relaxed in HSE06+D3", "program": "our DFT code", "run_in": "HSE06+D3", "as_run": ["Our DFT code calculated the response to a field and the vibrations at Γ by perturbation theory in HSE06+D3, for the relaxed crystal. The force constants come from a coarser k-mesh than usual, and are corrected by the change that r²SCAN shows between the two."], "by_quantity": ["birefringence: HSE06+D3, of the electrons alone, at long wavelengths; in size", "refractive index: HSE06+D3, of the electrons alone, at long wavelengths"], "in_general": "Perturbation theory gives the electronic permittivity and, except in most magnets, the Born charges. Where it can't take the ground state's functional, another stands in. Harmonic vibrations give the ions' part. Against measurements, r²SCAN's electronic permittivity was typically 5% off (HSE06's 2%), at worst 31% high or 66% low, and the top frequency 3%. Across 120 crystals, r²SCAN's static permittivity was typically 4% off below 20, and 21% above. Our DFT code gives the electrons' response and force constants. A repeat uses VASP. Our own scripts take slopes where runs give only forces or Berry phases, impose symmetry and sum rules, find the modes, and apply Gonze and Lee's formulas."}, "notes": ["Our DFT code calculated the response to a field and the vibrations at Γ by perturbation theory in HSE06+D3, for the relaxed crystal. The force constants come from a coarser k-mesh than usual, and are corrected by the change that r²SCAN shows between the two."], "values": {"electronic_permittivity": 3.14, "static_permittivity": 20.8, "refractive_index": 1.771, "birefringence": 0.017, "lowest_optical_vibration_at_Γ_in_cm⁻¹": 34, "highest_vibration_at_Γ_without_the_longitudinal_shift_in_cm⁻¹": 934, "highest_vibration_at_Γ_with_the_longitudinal_shift_in_cm⁻¹": 970}, "structure": {"cell": {"a": 8.694, "c": 5.314}, "sites": [["Ba", "4c", 0.1719, 0.6719, 0], ["Ti", "2a", 0, 0, 0.4433], ["Ge", "4c", 0.3678, 0.8678, 0.4787], ["O", "2a", 0, 0, 0.758], ["O", "2b", 0.5, 0, 0.3419], ["O", "4c", 0.3726, 0.8726, 0.7992], ["O", "8d", 0.0813, 0.1978, 0.329]], "relaxed_in": "HSE06+D3", "starting_structure": "a measured one from the Crystallography Open Database"}, "notes_on_the_results": {"notes": ["Electronic permittivity ε∞, with the ions held: 3.16 in the plane of a and b and 3.10 along c, with a mean of 3.14. Well below the gap and above the vibrations, the mean gives a refractive index of 1.771, and the birefringence is 0.017, with the lower index for a field along c.", "Born charges in e, as means over directions, with their range over an element's sites: Ba +2.73, Ti +4.00, Ge +3.20, O −2.13 to −1.60.", "Static permittivity, with the ions free and the cell held: 27.1 in the plane of a and b and 8.17 along c, with a mean of 20.8. Of the 17.6 that the ions add to the mean, 11.7 comes from the vibration at 36 cm⁻¹ (kinetic energy 59% Ba, 26% O and 10% Ge). The polar vibrations' mean frequency, weighted by what each adds and taken over inverse squares, is 44 cm⁻¹.", "Optical vibrations at Γ, without the longitudinal shift, run from 34 to 934 cm⁻¹, and number 75. The lowest one's kinetic energy is 100% Ba, and the highest one's 86% O and 10% Ti. With the field that a long polar wave brings, the highest frequency in any direction is 970 cm⁻¹, and that vibration's kinetic energy is 77% O and 17% Ti."]}, "run_times": {"this_calculation": ["Our DFT code, HSE06+D3 DFPT Γ-point phonons with their ground state (26 atoms, 8 k-points): 13 min on 16 vCPUs (Intel Xeon).", "Our DFT code, r²SCAN DFPT Γ-point phonons with their ground state, 2 runs (26 atoms): 23 s (8 k-points) and 2.0 min (24 k-points) on 16 vCPUs (Intel Xeon).", "Our DFT code, HSE06 single point (26 atoms, 8 k-points): 25 s on 16 vCPUs (Intel Xeon).", "Our DFT code, HSE06 DFPT permittivity and Born charges with their ground state (26 atoms, 8 k-points): 6.0 min on 16 vCPUs (Intel Xeon).", "Together these used 5.9 vCPU-hours."]}}